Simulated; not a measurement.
{"formula": "SrCu6Sn6", "space_group": "Immm", "property": "orbital make-up of the electronic states", "method": {"name": "r²SCAN, with Löwdin's projections of the states", "program": "our DFT code", "known_error": "In our tests on 61 crystals, our DFT code and VASP agreed within 0.05 eV on a centre and 1 point on a share nine times in ten, but another choice of orbitals often changes a share by 10 to 60% of itself, and typically moves a centre by 0.1 eV, or by 0.3 for an early metal's d and 0.7 for a metal's p."}, "notes": ["Our DFT code projects the states on free atoms' orbitals, made orthogonal by Löwdin's method, and our own script averages over energy, so counts and shares are approximate.", "A shell's centre is the mean energy of the middle 80% of its filled states, over all its element's atoms, and its marks are the means around their 10% and 90% points. Its count includes its share of the bonds, so a formally empty shell has one too.", "Energies are from the Fermi level, and states are counted down to −12 eV, or −17 for Sn 5s and Sn 5p. A shell may have gaps between its marks, so its centre is a mean and needn't be a level. Weight in a distant band can pull a mark far out, and the centre too.", "Densities of states are of both spins, and are converged to about 5%, except beside narrow peaks and in dips. Those at the Fermi level are averaged over about 0.1 eV, so beside a steep edge they take in its tail.", "The rest of the states lies in shells that aren't named, such as most elements' outer s, or in no orbital, as between the atoms. Most metals' empty p shells aren't projected on, so their neighbours' counts and shares take in part of that weight.", "The empty d shell of Sr is projected on for the shares, and not for the counts.", "The d shell of Sr is wide enough to take in part of the neighbours' states, so its weight at the Fermi level can be too high.", "These states are calculated without spin–orbit coupling, which would split Sn 5p.", "The remaining notes are on the crystal's structure and ground state.", "r²SCAN puts grey tin, the reference for Sn, about 0.1 eV per atom too far below white tin, the metal (against the real difference in Mehl et al., arXiv:2010.07168). So a metal's formation energy can be about 0.1 eV too high for each Sn atom, as our fit to measured intermetallics also finds, with a wide scatter. That changes its energy above the hull only where elemental Sn is a competing phase."], "values": {"filled_shells": {"Cu 3d": {"electrons_per_atom": 9.8, "centre_eV": -3.45, "lower_mark_eV": -4.4, "upper_mark_eV": -2.5}, "Sn 5s": {"electrons_per_atom": 1.6, "centre_eV": -7.45, "lower_mark_eV": -10.5, "upper_mark_eV": -1.9}, "Sn 5p": {"electrons_per_atom": 3.0, "centre_eV": -3.6, "lower_mark_eV": -7.7, "upper_mark_eV": -0.9}}, "states_at_the_fermi_level_per_eV_per_atom": 0.31, "mean_states_per_eV_per_atom_in_ranges_from_the_fermi_level": {"−1.5 to 0 eV": 0.33, "−0.3 to 0 eV": 0.31, "0 to 0.3 eV": 0.31, "0 to 1.5 eV": 0.35}, "shares_at_the_fermi_level_percent": {"Sn 5p": 49, "Sn 5s": 16, "Cu 3d": 14, "Sr 4d": 8, "the rest": 14}, "states_at_the_fermi_level_per_eV_per_atom_of_its_element": {"Sr 4d": 0.31, "Cu 3d": 0.094, "Sn 5s": 0.1, "Sn 5p": 0.33}}, "structure": {"cell": {"a": 5.618, "b": 9.035, "c": 9.673}, "sites": [["Sr", "2a", 0, 0, 0], ["Cu", "4h", 0, 0.252, 0.5], ["Cu", "8k", 0.25, 0.25, 0.25], ["Sn", "4g", 0, 0.3413, 0], ["Sn", "4i", 0, 0, 0.3389], ["Sn", "4j", 0.5, 0, 0.1721]], "relaxed_in": "r²SCAN", "starting_structure": "a calculated one from the Alexandria database"}, "ground_state": {"method": "r²SCAN", "program": "our DFT code", "energy_above_hull_meV_per_atom": 137, "magnetic_order": "none"}, "notes_on_the_results": {"notes": ["Within 1.5 eV of the Fermi level the density of states, per eV and atom and averaged over about 0.1 eV, is highest (0.52) at +1.45 eV. Within 1.5 eV of the Fermi level it is lowest (0.27) at +0.75 eV."]}, "run_times": {"this_property": ["Our DFT code, r²SCAN single point with density of states, 2 runs (13 atoms, 7×7×7 k-mesh, 14×14×14 k-mesh for the density of states): 1.8 to 1.9 min each on 16 vCPUs (Intel Xeon).", "Of these, the runs added for the analysis of the shells (methods run: r²SCAN) used 31 vCPU-minutes.", "Of these, the runs added for the analysis of the Fermi level (methods run: r²SCAN) used 28 vCPU-minutes.", "A calculation may also rest on runs that weren't added for it."]}}